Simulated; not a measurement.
{"material": "amorphous Si₀.₉P₀.₁O₂.₀₅ on SiGe", "family": "amorphous insulators on silicon, germanium and other cubic channels", "design": {"channel": "SiGe", "host": "Si", "guest": "P", "share": 0.1, "nitrogen": 0}, "what": "one periodic stack of amorphous Si₀.₉P₀.₁O₂.₀₅ and SiGe(001), with two interfaces", "formula": "Ge44O104P4Si83", "method": "A stack is periodic, with two abrupt interfaces on SiGe(001), and has no native oxide, interlayer, hydrogen or fixed charge. The insulator has just enough extra anions to take the electrons of the faces' cut bonds. The channel is an unstrained, ordered cell of eight atoms, and not a random alloy. The insulator was melted and quenched between the faces by the learned potential PET-MAD, with every mass set to 25 u, under restraints that keep the channel whole, its back bonds free of anions, the anions apart and the film unpolarised. Then r²SCAN relaxed it for up to about eight steps at one k-point, with the channel's inner planes held, and lined up the two sides by the potentials at their atoms. The insulator's edges are medians over 6 cells of the glass alone, which PET-MAD quenched and r²SCAN relaxed. They are from PBE0 with 1/ε∞ of exact exchange, in one snapshot of PET-MAD's zero-point and 300 K vibrations. The channel's edges are HSE06's at r²SCAN's lattice, with the valence edge raised as spin–orbit coupling raises r²SCAN's. The code is our DFT code, but for the channel's lattice and spin–orbit shift and the glass's ε∞, which are VASP's.", "check_against_measurements": {"summary": "This method failed its check, against internal photoemission from one group on 12 channels and photoemission from seven groups on silicon. Between channels, a change in the insulator's conduction edge over the channel's valence edge was 0.68 eV off (root mean square), where 0.5 was allowed and predicting no change gives 0.70. A change of insulator was 0.69 eV off for electrons, against 0.64, and 0.87 for holes, against 0.92. Without silica, both were about twice as far off as predicting no change. Against internal photoemission, the conduction edges of insulators other than silica lay 0.5 eV too low on silicon, on average, and 0.5 eV too high on germanium. Barriers for holes were 0.7 eV too high on average, and Al₂O₃'s and HfO₂'s on silicon 0.9 to 2.3 eV too high. Nine of the alloy channels weren't compared, SiGe among them. The channel's gap, which the barrier for electrons subtracts, is unchecked, as are the density, the permittivity and the bonds.", "properties": {}}, "caveats": ["The potential feels no long-range field, and it sets where the ions near the interface end up, and so the interface's dipole. Melting eight pairs again in r²SCAN moved their mean barriers by up to 0.7 eV, and the standard errors leave that out.", "A stack has a gap if r²SCAN gives it over 0.3 eV at its one k-point. The others are averaged in, and the mean is unsound if they are the majority.", "By our own rule, a cell is partly crystallised if its cations' strongest Bragg peak is over half a perfect crystal's. Glassy ones have 0.15 to 0.4 of it, and some lie between.", "The hybrid's gaps of these glasses can miss those of real films by about 2 eV either way. Silica's is 9.9 eV against a measured 8.9 (Afanas'ev and Stesmans, 2000)."], "this_stack": {"electron_barrier_ev": 3.319, "hole_barrier_ev": 5.52, "r2scan_gap_at_one_k_point_ev": 0.295}, "mean_of_all_stacks": {"electron_barrier_ev": 3.314, "hole_barrier_ev": 5.525, "percent_with_a_gap": 70.0}, "partly_crystallised": false, "strongest_bragg_peak_of_the_cations": 0.212, "mean_atom_of_the_channel_faces": {"bonds_to_insulator_anions": 2.062, "bonds_to_insulator_cations": 0.0, "bonds_along_the_face": 0.0, "share_with_under_four_bonds": 0.062}, "largest_force_left_ev_angstrom": 0.028, "quench_ps": 13.8, "structure_from_learned_potential": {"lattice_angstrom": [[11.106, 0.0, 0.0], [0.0, 11.106, 0.0], [0.0, 0.0, 32.806]], "sites_fractional": [["Si", 0.022, 0.0201, 0.4197], ["Ge", 0.235, 0.2315, 0.4156], ["Si", 0.057, 0.5242, 0.4217], ["Ge", 0.2444, 0.7538, 0.4182], ["Si", 0.5319, 0.0241, 0.4279], ["Ge", 0.7311, 0.2397, 0.4216], ["Si", 0.4529, 0.4843, 0.4343], ["Ge", 0.7772, 0.7846, 0.4234], ["Si", 0.1306, 0.3808, 0.3751], ["Ge", 0.3919, 0.1192, 0.3818], ["Si", 0.1194, 0.8801, 0.3774], ["Ge", 0.3911, 0.6295, 0.383], ["Si", 0.5988, 0.3785, 0.3864], ["Ge", 0.8766, 0.1285, 0.3803], ["Si", 0.6266, 0.8844, 0.3823], ["Ge", 0.8949, 0.6275, 0.385], ["Si", 0.0021, 0.2524, 0.3378], ["Ge", 0.2523, 0.0033, 0.3386], ["Si", 0.0047, 0.7482, 0.3375], ["Ge", 0.2587, 0.5095, 0.3375], ["Si", 0.5038, 0.251, 0.3388], ["Ge", 0.7487, 0.004, 0.3382], ["Si", 0.5101, 0.7546, 0.3398], ["Ge", 0.7437, 0.5035, 0.3443], ["Si", 0.1223, 0.125, 0.2962], ["Ge", 0.3778, 0.375, 0.2962], ["Si", 0.1223, 0.625, 0.2962], ["Ge", 0.3778, 0.875, 0.2962], ["Si", 0.6223, 0.125, 0.2962], ["Ge", 0.8778, 0.375, 0.2962], ["Si", 0.6223, 0.625, 0.2962], ["Ge", 0.8778, 0.875, 0.2962], ["Si", 0.0027, 0.0, 0.2539], ["Ge", 0.2472, 0.25, 0.2539], ["Si", 0.0027, 0.5, 0.2539], ["Ge", 0.2472, 0.75, 0.2539], ["Si", 0.5027, 0.0, 0.2539], ["Ge", 0.7472, 0.25, 0.2539], ["Si", 0.5027, 0.5, 0.2539], ["Ge", 0.7472, 0.75, 0.2539], ["Si", 0.1223, 0.375, 0.2116], ["Ge", 0.3778, 0.125, 0.2116], ["Si", 0.1223, 0.875, 0.2116], ["Ge", 0.3778, 0.625, 0.2116], ["Si", 0.6223, 0.375, 0.2116], ["Ge", 0.8778, 0.125, 0.2116], ["Si", 0.6223, 0.875, 0.2116], ["Ge", 0.8778, 0.625, 0.2116], ["Si", 0.0027, 0.25, 0.1693], ["Ge", 0.2472, 0.0, 0.1693], ["Si", 0.0027, 0.75, 0.1693], ["Ge", 0.2472, 0.5, 0.1693], ["Si", 0.5027, 0.25, 0.1693], ["Ge", 0.7472, 0.0, 0.1693], ["Si", 0.5027, 0.75, 0.1693], ["Ge", 0.7472, 0.5, 0.1693], ["Si", 0.1223, 0.125, 0.127], ["Ge", 0.3778, 0.375, 0.127], ["Si", 0.1223, 0.625, 0.127], ["Ge", 0.3778, 0.875, 0.127], ["Si", 0.6223, 0.125, 0.127], ["Ge", 0.8778, 0.375, 0.127], ["Si", 0.6223, 0.625, 0.127], ["Ge", 0.8778, 0.875, 0.127], ["Si", 0.0006, 0.0015, 0.0836], ["Ge", 0.2448, 0.2489, 0.0842], ["Si", 0.0013, 0.504, 0.0868], ["Ge", 0.2479, 0.7462, 0.0846], ["Si", 0.5007, 0.9977, 0.0831], ["Ge", 0.7399, 0.2545, 0.0856], ["Si", 0.4988, 0.5089, 0.0834], ["Ge", 0.7435, 0.7557, 0.0826], ["Si", 0.1194, 0.382, 0.045], ["Ge", 0.3672, 0.1152, 0.0414], ["Si", 0.125, 0.8749, 0.0433], ["Ge", 0.394, 0.6506, 0.0371], ["Si", 0.6262, 0.3887, 0.0429], ["Ge", 0.8671, 0.1274, 0.0442], ["Si", 0.6113, 0.8715, 0.0359], ["Ge", 0.8813, 0.6286, 0.0457], ["Si", 0.9674, 0.2815, 0.009], ["Ge", 0.2982, 0.9247, 0.0009], ["Si", 0.0228, 0.7309, 0.0039], ["Ge", 0.2336, 0.5282, 0.0023], ["Si", 0.5077, 0.2458, 0.0094], ["Ge", 0.7166, 0.0333, 0.9959], ["Si", 0.5934, 0.7336, 0.9788], ["Ge", 0.7675, 0.5061, 0.9977], ["O", 0.6282, 0.1264, 0.4413], ["O", 0.607, 0.1504, 0.9942], ["O", 0.781, 0.7742, 0.8122], ["Si", 0.1447, 0.3756, 0.7628], ["O", 0.1297, 0.1142, 0.4199], ["O", 0.6983, 0.0781, 0.8615], ["O", 0.7662, 0.3194, 0.5417], ["O", 0.5534, 0.1905, 0.9081], ["O", 0.7941, 0.7603, 0.5846], ["O", 0.4315, 0.6009, 0.5348], ["Si", 0.3355, 0.0734, 0.7026], ["O", 0.7592, 0.5716, 0.8519], ["Si", 0.5178, 0.6893, 0.7098], ["Si", 0.3258, 0.8248, 0.7489], ["Si", 0.8467, 0.2442, 0.5084], ["O", 0.1409, 0.3098, 0.9193], ["Si", 0.6616, 0.4733, 0.7], ["O", 0.711, 0.8992, 0.7475], ["O", 0.1039, 0.0797, 0.9097], ["O", 0.8221, 0.5741, 0.9498], ["Si", 0.6451, 0.3196, 0.7737], ["O", 0.5016, 0.3339, 0.7736], ["O", 0.0033, 0.8418, 0.834], ["O", 0.6414, 0.9631, 0.6674], ["O", 0.4269, 0.8286, 0.5358], ["O", 0.0058, 0.4473, 0.6659], ["O", 0.7007, 0.4131, 0.8071], ["O", 0.2726, 0.3138, 0.771], ["O", 0.8137, 0.2989, 0.4637], ["O", 0.9901, 0.0544, 0.7186], ["O", 0.5343, 0.9582, 0.9033], ["O", 0.851, 0.7477, 0.893], ["O", 0.1812, 0.6899, 0.6426], ["O", 0.9088, 0.9105, 0.538], ["Si", 0.8198, 0.8805, 0.7812], ["P", 0.071, 0.7299, 0.8321], ["O", 0.4136, 0.689, 0.6747], ["O", 0.5702, 0.561, 0.7256], ["O", 0.9475, 0.6663, 0.6458], ["O", 0.3313, 0.1263, 0.9249], ["O", 0.0042, 0.2147, 0.6624], ["O", 0.2036, 0.1329, 0.6963], ["O", 0.4415, 0.2881, 0.6234], ["O", 0.0887, 0.6721, 0.7894], ["O", 0.6909, 0.6535, 0.5199], ["O", 0.94, 0.8524, 0.7543], ["Si", 0.3213, 0.6472, 0.6394], ["O", 0.0708, 0.8533, 0.6832], ["O", 0.5682, 0.7147, 0.5839], ["O", 0.9132, 0.221, 0.9127], ["Si", 0.6752, 0.0411, 0.6272], ["P", 0.2393, 0.4037, 0.9109], ["O", 0.3908, 0.3588, 0.7004], ["Si", 0.4244, 0.8375, 0.4855], ["O", 0.7186, 0.7864, 0.9587], ["O", 0.7822, 0.8811, 0.4686], ["O", 0.9939, 0.6249, 0.7199], ["Si", 0.0531, 0.3676, 0.5502], ["Si", 0.3933, 0.2916, 0.7448], ["O", 0.5476, 0.4811, 0.8618], ["Si", 0.503, 0.1578, 0.6316], ["O", 0.2247, 0.7303, 0.7324], ["Si", 0.2969, 0.8476, 0.8442], ["Si", 0.9301, 0.5642, 0.6803], ["O", 0.1224, 0.6351, 0.9876], ["O", 0.181, 0.4078, 0.5299], ["O", 0.061, 0.2809, 0.7379], ["Si", 0.5185, 0.8144, 0.8974], ["O", 0.469, 0.9685, 0.4688], ["Si", 0.7692, 0.1221, 0.8213], ["Si", 0.8371, 0.717, 0.9411], ["O", 0.0818, 0.328, 0.5971], ["O", 0.1319, 0.6459, 0.431], ["O", 0.9879, 0.2622, 0.5225], ["O", 0.4566, 0.7596, 0.7476], ["O", 0.4067, 0.1486, 0.7373], ["P", 0.4434, 0.7071, 0.561], ["O", 0.2621, 0.9706, 0.8672], ["Si", 0.2101, 0.3988, 0.4815], ["Si", 0.0542, 0.7661, 0.6435], ["O", 0.0447, 0.1933, 0.9779], ["O", 0.6466, 0.1779, 0.6461], ["O", 0.6933, 0.3586, 0.7289], ["Si", 0.7077, 0.8748, 0.6987], ["O", 0.3244, 0.4676, 0.4588], ["O", 0.0058, 0.8529, 0.6066], ["O", 0.6377, 0.7501, 0.6914], ["Si", 0.8687, 0.3022, 0.875], ["O", 0.0189, 0.6155, 0.8539], ["O", 0.3532, 0.7185, 0.5967], ["Si", 0.0472, 0.1975, 0.9294], ["O", 0.8535, 0.3465, 0.6157], ["Si", 0.426, 0.2347, 0.9248], ["O", 0.6137, 0.5957, 0.9916], ["Si", 0.7577, 0.7179, 0.8568], ["O", 0.1757, 0.5003, 0.7393], ["Si", 0.6181, 0.6368, 0.4782], ["O", 0.2442, 0.923, 0.9485], ["O", 0.5505, 0.0534, 0.5986], ["O", 0.1984, 0.7399, 0.8512], ["O", 0.7296, 0.0387, 0.9409], ["Si", 0.1213, 0.6345, 0.7435], ["O", 0.3236, 0.9365, 0.7177], ["O", 0.5532, 0.5088, 0.4693], ["Si", 0.8762, 0.8806, 0.5849], ["O", 0.5231, 0.7438, 0.4684], ["P", 0.6732, 0.4609, 0.8514], ["O", 0.2605, 0.4838, 0.9472], ["O", 0.081, 0.4176, 0.805], ["O", 0.6295, 0.7588, 0.873], ["O", 0.3467, 0.5026, 0.6367], ["Si", 0.2376, 0.0208, 0.9127], ["O", 0.9521, 0.7798, 0.9636], ["O", 0.4088, 0.0859, 0.6606], ["O", 0.2395, 0.2614, 0.469], ["O", 0.8462, 0.8823, 0.6832], ["O", 0.9899, 0.9825, 0.466], ["O", 0.8364, 0.0087, 0.8026], ["O", 0.5789, 0.4433, 0.6601], ["Si", 0.6994, 0.6628, 0.5687], ["O", 0.7304, 0.5288, 0.5845], ["O", 0.7161, 0.6468, 0.4423], ["O", 0.2931, 0.8089, 0.4668], ["O", 0.9463, 0.4696, 0.5545], ["O", 0.7956, 0.9921, 0.6043], ["Si", 0.8192, 0.4182, 0.574], ["O", 0.4392, 0.2993, 0.9686], ["O", 0.495, 0.7549, 0.9421], ["O", 0.3049, 0.8687, 0.7955], ["Si", 0.0659, 0.1714, 0.7045], ["O", 0.1962, 0.4742, 0.8731], ["O", 0.9657, 0.4073, 0.8732], ["Si", 0.0657, 0.4777, 0.849], ["Si", 0.9651, 0.9131, 0.7102], ["O", 0.8171, 0.1009, 0.5056], ["Si", 0.8713, 0.9683, 0.4949], ["O", 0.7894, 0.5337, 0.6875], ["O", 0.8692, 0.2215, 0.8344], ["Si", 0.9876, 0.334, 0.6354], ["O", 0.0797, 0.4449, 0.4629], ["O", 0.3557, 0.3398, 0.8974], ["O", 0.8775, 0.3754, 0.9877], ["Si", 0.6324, 0.0659, 0.9052], ["Si", 0.4384, 0.4007, 0.6553], ["O", 0.4104, 0.7902, 0.8662], ["O", 0.6844, 0.1853, 0.787], ["O", 0.737, 0.3652, 0.8804]]}, "structure_after_r2scan": {"lattice_angstrom": [[11.106, 0.0, 0.0], [0.0, 11.106, 0.0], [0.0, 0.0, 32.806]], "sites_fractional": [["Si", 0.0198, 0.0186, 0.4185], ["Ge", 0.2306, 0.2298, 0.4156], ["Si", 0.0538, 0.5249, 0.4207], ["Ge", 0.2384, 0.7528, 0.4183], ["Si", 0.5293, 0.0216, 0.4268], ["Ge", 0.7252, 0.2378, 0.4212], ["Si", 0.4476, 0.4833, 0.4325], ["Ge", 0.7711, 0.7784, 0.4219], ["Si", 0.1282, 0.3796, 0.3752], ["Ge", 0.3879, 0.1196, 0.3823], ["Si", 0.118, 0.8791, 0.3771], ["Ge", 0.3863, 0.6312, 0.3831], ["Si", 0.5949, 0.3756, 0.386], ["Ge", 0.8729, 0.1289, 0.3806], ["Si", 0.6239, 0.8818, 0.3819], ["Ge", 0.8922, 0.6268, 0.3845], ["Si", 0.0004, 0.2512, 0.3376], ["Ge", 0.251, 0.0023, 0.3383], ["Si", 0.0038, 0.7473, 0.3371], ["Ge", 0.2571, 0.5076, 0.3374], ["Si", 0.5012, 0.2484, 0.3383], ["Ge", 0.7474, 0.002, 0.3379], ["Si", 0.5074, 0.7533, 0.3391], ["Ge", 0.7418, 0.5023, 0.3439], ["Si", 0.1223, 0.125, 0.2962], ["Ge", 0.3778, 0.375, 0.2962], ["Si", 0.1223, 0.625, 0.2962], ["Ge", 0.3778, 0.875, 0.2962], ["Si", 0.6223, 0.125, 0.2962], ["Ge", 0.8778, 0.375, 0.2962], ["Si", 0.6223, 0.625, 0.2962], ["Ge", 0.8778, 0.875, 0.2962], ["Si", 0.0027, 0.0, 0.2539], ["Ge", 0.2472, 0.25, 0.2539], ["Si", 0.0027, 0.5, 0.2539], ["Ge", 0.2472, 0.75, 0.2539], ["Si", 0.5027, 0.0, 0.2539], ["Ge", 0.7472, 0.25, 0.2539], ["Si", 0.5027, 0.5, 0.2539], ["Ge", 0.7472, 0.75, 0.2539], ["Si", 0.1223, 0.375, 0.2116], ["Ge", 0.3778, 0.125, 0.2116], ["Si", 0.1223, 0.875, 0.2116], ["Ge", 0.3778, 0.625, 0.2116], ["Si", 0.6223, 0.375, 0.2116], ["Ge", 0.8778, 0.125, 0.2116], ["Si", 0.6223, 0.875, 0.2116], ["Ge", 0.8778, 0.625, 0.2116], ["Si", 0.0027, 0.25, 0.1693], ["Ge", 0.2472, 0.0, 0.1693], ["Si", 0.0027, 0.75, 0.1693], ["Ge", 0.2472, 0.5, 0.1693], ["Si", 0.5027, 0.25, 0.1693], ["Ge", 0.7472, 0.0, 0.1693], ["Si", 0.5027, 0.75, 0.1693], ["Ge", 0.7472, 0.5, 0.1693], ["Si", 0.1223, 0.125, 0.127], ["Ge", 0.3778, 0.375, 0.127], ["Si", 0.1223, 0.625, 0.127], ["Ge", 0.3778, 0.875, 0.127], ["Si", 0.6223, 0.125, 0.127], ["Ge", 0.8778, 0.375, 0.127], ["Si", 0.6223, 0.625, 0.127], ["Ge", 0.8778, 0.875, 0.127], ["Si", 0.9994, 0.0031, 0.084], ["Ge", 0.2469, 0.2447, 0.0841], ["Si", 0.0041, 0.5017, 0.0868], ["Ge", 0.2442, 0.7463, 0.0858], ["Si", 0.5039, 0.9949, 0.0832], ["Ge", 0.7397, 0.2545, 0.0854], ["Si", 0.4993, 0.5119, 0.0825], ["Ge", 0.7456, 0.7544, 0.0831], ["Si", 0.1227, 0.3778, 0.0448], ["Ge", 0.3729, 0.1119, 0.0413], ["Si", 0.1165, 0.8678, 0.0444], ["Ge", 0.3839, 0.6534, 0.0373], ["Si", 0.6244, 0.388, 0.042], ["Ge", 0.8705, 0.1293, 0.0439], ["Si", 0.6204, 0.872, 0.0357], ["Ge", 0.8811, 0.6251, 0.0456], ["Si", 0.9703, 0.2812, 0.0087], ["Ge", 0.2919, 0.9211, 0.0045], ["Si", 0.0235, 0.7241, 0.0034], ["Ge", 0.2335, 0.5231, 0.003], ["Si", 0.5125, 0.24, 0.009], ["Ge", 0.7245, 0.0324, 0.9963], ["Si", 0.6021, 0.737, 0.9786], ["Ge", 0.7683, 0.5032, 0.9975], ["O", 0.6262, 0.1221, 0.4412], ["O", 0.612, 0.1461, 0.9935], ["O", 0.7874, 0.768, 0.8112], ["Si", 0.1495, 0.3676, 0.7613], ["O", 0.126, 0.1132, 0.4233], ["O", 0.7115, 0.0781, 0.8614], ["O", 0.7637, 0.3062, 0.5428], ["O", 0.5608, 0.1858, 0.9072], ["O", 0.7953, 0.7482, 0.5827], ["O", 0.4277, 0.5956, 0.5346], ["Si", 0.3373, 0.0664, 0.7003], ["O", 0.7675, 0.5638, 0.8498], ["Si", 0.5211, 0.6818, 0.7078], ["Si", 0.3309, 0.8195, 0.7478], ["Si", 0.8428, 0.236, 0.5076], ["O", 0.1483, 0.2974, 0.9172], ["Si", 0.6644, 0.4651, 0.6983], ["O", 0.7132, 0.8909, 0.7457], ["O", 0.1114, 0.0659, 0.9132], ["O", 0.823, 0.5698, 0.9492], ["Si", 0.6479, 0.3126, 0.7725], ["O", 0.5041, 0.3251, 0.772], ["O", 0.014, 0.8342, 0.8334], ["O", 0.6404, 0.9513, 0.6652], ["O", 0.4264, 0.8248, 0.5348], ["O", 0.0099, 0.4393, 0.6643], ["O", 0.7016, 0.408, 0.8054], ["O", 0.2763, 0.3024, 0.7681], ["O", 0.8064, 0.2951, 0.4642], ["O", 0.9949, 0.0469, 0.7174], ["O", 0.5472, 0.9538, 0.9007], ["O", 0.8586, 0.7396, 0.8918], ["O", 0.1827, 0.6807, 0.6417], ["O", 0.9073, 0.9012, 0.5359], ["Si", 0.8225, 0.8734, 0.7794], ["P", 0.0791, 0.7211, 0.8305], ["O", 0.416, 0.6828, 0.6731], ["O", 0.5719, 0.5528, 0.7235], ["O", 0.9487, 0.6584, 0.6445], ["O", 0.3402, 0.1167, 0.9236], ["O", 0.0052, 0.2077, 0.6612], ["O", 0.2065, 0.1288, 0.6954], ["O", 0.4434, 0.2802, 0.6212], ["O", 0.0871, 0.6627, 0.7877], ["O", 0.6873, 0.6446, 0.518], ["O", 0.9426, 0.8449, 0.7525], ["Si", 0.3237, 0.641, 0.6377], ["O", 0.0724, 0.8448, 0.6814], ["O", 0.568, 0.7097, 0.5824], ["O", 0.9217, 0.2104, 0.91], ["Si", 0.6731, 0.0291, 0.6247], ["P", 0.245, 0.3943, 0.9108], ["O", 0.3949, 0.3514, 0.6982], ["Si", 0.4217, 0.8347, 0.4842], ["O", 0.7276, 0.7855, 0.9577], ["O", 0.7768, 0.8728, 0.4677], ["O", 0.999, 0.6164, 0.7181], ["Si", 0.0494, 0.3618, 0.5484], ["Si", 0.398, 0.2828, 0.7423], ["O", 0.5564, 0.4747, 0.8626], ["Si", 0.5029, 0.1488, 0.6289], ["O", 0.2293, 0.7236, 0.7326], ["Si", 0.3047, 0.8396, 0.8432], ["Si", 0.9336, 0.5556, 0.6787], ["O", 0.1217, 0.6271, 0.9875], ["O", 0.1756, 0.4073, 0.5287], ["O", 0.0625, 0.2747, 0.7368], ["Si", 0.5279, 0.8103, 0.8965], ["O", 0.4669, 0.9652, 0.468], ["Si", 0.7773, 0.1173, 0.8198], ["Si", 0.8427, 0.7116, 0.94], ["O", 0.0785, 0.3191, 0.5952], ["O", 0.1268, 0.6459, 0.4325], ["O", 0.9845, 0.2565, 0.521], ["O", 0.4618, 0.7549, 0.7454], ["O", 0.4136, 0.1403, 0.7342], ["P", 0.4425, 0.7037, 0.5596], ["O", 0.2644, 0.9572, 0.8683], ["Si", 0.2056, 0.3991, 0.48], ["Si", 0.0555, 0.7577, 0.6416], ["O", 0.046, 0.1921, 0.9774], ["O", 0.646, 0.1658, 0.644], ["O", 0.6951, 0.3505, 0.7275], ["Si", 0.7101, 0.8668, 0.6968], ["O", 0.3177, 0.4703, 0.4571], ["O", 0.0055, 0.8438, 0.6049], ["O", 0.643, 0.7401, 0.6899], ["Si", 0.8779, 0.2938, 0.8729], ["O", 0.0286, 0.6081, 0.8533], ["O", 0.3539, 0.7164, 0.596], ["Si", 0.0532, 0.188, 0.9292], ["O", 0.851, 0.3416, 0.6162], ["Si", 0.4329, 0.2272, 0.9241], ["O", 0.617, 0.5993, 0.9921], ["Si", 0.7649, 0.7101, 0.8557], ["O", 0.1808, 0.4931, 0.7384], ["Si", 0.6128, 0.6305, 0.4764], ["O", 0.2602, 0.9131, 0.9504], ["O", 0.549, 0.0435, 0.5962], ["O", 0.2098, 0.7275, 0.8474], ["O", 0.738, 0.0374, 0.9409], ["Si", 0.1253, 0.6269, 0.7421], ["O", 0.3238, 0.9303, 0.7163], ["O", 0.5464, 0.5031, 0.4686], ["Si", 0.8759, 0.8696, 0.5824], ["O", 0.5187, 0.7388, 0.4677], ["P", 0.6803, 0.4538, 0.8503], ["O", 0.2614, 0.4728, 0.9476], ["O", 0.0907, 0.4089, 0.8044], ["O", 0.6369, 0.7488, 0.8727], ["O", 0.3516, 0.4967, 0.6349], ["Si", 0.2462, 0.0096, 0.914], ["O", 0.9586, 0.7732, 0.9623], ["O", 0.4076, 0.0772, 0.6578], ["O", 0.2392, 0.262, 0.469], ["O", 0.8484, 0.8783, 0.6816], ["O", 0.986, 0.9725, 0.464], ["O", 0.8394, 0.0018, 0.8007], ["O", 0.5829, 0.4342, 0.6582], ["Si", 0.6973, 0.6539, 0.5666], ["O", 0.7247, 0.5195, 0.5832], ["O", 0.7101, 0.6402, 0.4406], ["O", 0.289, 0.8067, 0.467], ["O", 0.9412, 0.4621, 0.5543], ["O", 0.7938, 0.9799, 0.6024], ["Si", 0.815, 0.4089, 0.5737], ["O", 0.443, 0.2906, 0.9681], ["O", 0.5029, 0.7565, 0.9418], ["O", 0.3142, 0.8654, 0.7946], ["Si", 0.0681, 0.1655, 0.7032], ["O", 0.2036, 0.4662, 0.873], ["O", 0.9735, 0.4003, 0.8721], ["Si", 0.0744, 0.47, 0.8483], ["Si", 0.9679, 0.9064, 0.7085], ["O", 0.8161, 0.0925, 0.5046], ["Si", 0.868, 0.9597, 0.4928], ["O", 0.7934, 0.5249, 0.6869], ["O", 0.8796, 0.2165, 0.8313], ["Si", 0.987, 0.3264, 0.6338], ["O", 0.0742, 0.4435, 0.4619], ["O", 0.3626, 0.3327, 0.8971], ["O", 0.8774, 0.3719, 0.9874], ["Si", 0.6429, 0.0632, 0.9046], ["Si", 0.4421, 0.3931, 0.653], ["O", 0.4194, 0.7852, 0.8653], ["O", 0.6887, 0.1795, 0.7864], ["O", 0.7459, 0.3565, 0.878]]}, "definitions": "The barrier for holes is the channel's valence edge less the insulator's, and that for electrons is the insulator's conduction edge less the channel's. By our own rule, the glass's valence edge passes over one filled level for every 20 anions, which in oxides usually puts it 0.2 to 0.7 eV under the highest, and with nitrogen can put it further. Its conduction edge passes over up to as many empty levels that are spread over fewer than ten atoms.", "run_times": ["r²SCAN and HSE06 on the channel's crystal in our DFT code (8 atoms): 40 s on 16 vCPUs (AMD EPYC).", "melt, quench and vibrations of the glass with PET-MAD, 6 runs (116 atoms): 1,612 to 3,331 s each on 4 vCPUs (AMD EPYC, Intel Xeon).", "r²SCAN relaxation of the glass in our DFT code, 6 runs (116 atoms): 200 to 483 s each on 16 vCPUs (AMD EPYC).", "levels of the glass in our DFT code, once with HSE06 and twice with dielectric-dependent PBE0, 6 runs (116 atoms): 255 to 432 s each on 16 vCPUs (AMD EPYC, Intel Xeon).", "melt and quench of the insulator on the channel with PET-MAD, 10 runs (235 atoms): 548 to 1,194 s each on 16 vCPUs (AMD EPYC, Intel Xeon).", "r²SCAN relaxation of the stack in our DFT code, 10 runs (235 atoms): 159 to 817 s each on 16 vCPUs (AMD EPYC, Intel Xeon)."]}